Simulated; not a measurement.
{"formula": "Cs2NaFeCl6", "space_group": "Fm-3m", "property": "the electronic and static permittivities, Born charges and optical vibrations at Γ", "method": {"name": "the dielectric response, starting from the crystal as relaxed in r²SCAN+D4", "program": "our DFT code", "run_in": "r²SCAN+D4, with HSE06's ε∞", "as_run": ["Our DFT code calculated the vibrations at Γ and the Born charges in r²SCAN+D4, from the forces and the Berry phases with atoms moved, for the relaxed crystal, in its magnetic order and averaged over that order's domains. Perturbation theory here doesn't take that functional with spin, so the electronic permittivity is HSE06's, on the same structure. In our tests HSE06's electronic permittivity was 5% below the measured one in MnO, and 7 to 25% below PBEsol+U's in four oxides."], "by_quantity": ["birefringence: HSE06, on the structure from r²SCAN+D4, of the electrons alone, at long wavelengths; in size", "electronic permittivity: HSE06, on the structure from r²SCAN+D4", "refractive index: HSE06, on the structure from r²SCAN+D4, of the electrons alone, at long wavelengths"], "in_general": "Perturbation theory gives the electronic permittivity and, except in most magnets, the Born charges. Where it can't take the ground state's functional, another stands in. Harmonic vibrations give the ions' part. Against measurements, r²SCAN's electronic permittivity was typically 5% off (HSE06's 2%), at worst 31% high or 66% low, and the top frequency 3%. Across 120 crystals, r²SCAN's static permittivity was typically 4% off below 20, and 21% above. Our DFT code gives the electrons' response and force constants. A repeat uses VASP. Our own scripts take slopes where runs give only forces or Berry phases, impose symmetry and sum rules, find the modes, and apply Gonze and Lee's formulas."}, "notes": ["Our DFT code calculated the vibrations at Γ and the Born charges in r²SCAN+D4, from the forces and the Berry phases with atoms moved, for the relaxed crystal, in its magnetic order and averaged over that order's domains. Perturbation theory here doesn't take that functional with spin, so the electronic permittivity is HSE06's, on the same structure. In our tests HSE06's electronic permittivity was 5% below the measured one in MnO, and 7 to 25% below PBEsol+U's in four oxides."], "values": {"electronic_permittivity": "2.99 (in HSE06, on the structure from r²SCAN+D4)", "static_permittivity": 7.6, "refractive_index": "1.729 (in HSE06, on the structure from r²SCAN+D4)", "birefringence": "0 (in HSE06, on the structure from r²SCAN+D4)", "lowest_optical_vibration_at_Γ_in_cm⁻¹": "54 (in r²SCAN+D4)", "highest_vibration_at_Γ_without_the_longitudinal_shift_in_cm⁻¹": "291 (in r²SCAN+D4)", "highest_vibration_at_Γ_with_the_longitudinal_shift_in_cm⁻¹": 298}, "structure": {"cell": {"a": 10.317}, "sites": [["Cs", "8c", 0.25, 0.25, 0.25], ["Na", "4a", 0, 0, 0], ["Fe", "4b", 0.5, 0.5, 0.5], ["Cl", "24e", 0.2676, 0, 0]], "relaxed_in": "r²SCAN+D4", "starting_structure": "a measured one from the Crystallography Open Database"}, "notes_on_the_results": {"notes": ["Electronic permittivity ε∞, with the ions held: 2.99. Well below the gap and above the vibrations, the mean gives a refractive index of 1.729.", "Born charges in e, as means over directions: Cs +1.31, Na +1.45, Fe +3.27, Cl −1.22 (principal values −2.03, −0.82 and −0.82).", "Static permittivity, with the ions free and the cell held: 7.56. Of the 4.58 that the ions add to the mean, 2.46 comes from the vibration at 133 cm⁻¹ (kinetic energy 49% Na and 41% Cl), 1.13 from that at 71 cm⁻¹ (52% Cs, 30% Cl and 13% Fe) and 0.99 from that at 249 cm⁻¹ (65% Cl and 35% Fe). The polar vibrations' mean frequency, weighted by what each adds and taken over inverse squares, is 110 cm⁻¹.", "Optical vibrations at Γ, without the longitudinal shift, in cm⁻¹: 54 (×3), 60 (×3), 71* (×3), 111 (×3), 133* (×3), 162 (×3), 176 (×2), 194* (×3), 249* (×3), 291. Those marked * are infrared-active. The lowest one's kinetic energy is 99% Cs, and the highest one's 100% Cl. With the field that a long polar wave brings, the highest frequency in any direction is 298 cm⁻¹, and that vibration's kinetic energy is 57% Cl and 39% Fe.", "For comparison, the crystal was relaxed again and calculated wholly in PBEsol, with a U of 3.5 eV on Fe, without dispersion forces. Its volume there is 1.1% smaller. That gives a mean electronic permittivity of 3.40 and a static one of 8.59, with the lowest vibration at 47 cm⁻¹."]}, "run_times": {"this_calculation": ["Our DFT code, r²SCAN+D4 finite-difference Γ-point phonons with their ground state (20 atoms, 36 k-points, spin-polarised): 9.0 min on 16 vCPUs (AMD EPYC).", "Our DFT code, r²SCAN+D4 single point with Berry-phase polarisation, 5 runs (20 atoms, 48 k-points, spin-polarised): 2.0 to 5.5 min each on 4 vCPUs, summing to 15 min.", "Our DFT code, r²SCAN+D4 single point with Berry-phase polarisation, 8 runs (20 atoms, 48 k-points, spin-polarised): 53 s to 2.3 min each on 16 vCPUs, summing to 12 min.", "Our DFT code, HSE06 single point (20 atoms, 8 k-points, spin-polarised): 25 s on 16 vCPUs (Intel Xeon).", "Our DFT code, HSE06 DFPT permittivity and Born charges with their ground state (20 atoms, 8 k-points, spin-polarised): 6.5 min on 32 vCPUs (AMD EPYC).", "Our DFT code, PBEsol+U single point, 2 runs (20 atoms, spin-polarised): 10 s (36 k-points) and 16 s (72 k-points) on 4 vCPUs (AMD EPYC).", "Our DFT code, PBEsol+U relaxation (20 atoms, 36 k-points, spin-polarised, 5 steps): 17 s on 16 vCPUs (Intel Xeon).", "Our DFT code, PBEsol+U single point with band energies, 2 runs (20 atoms, 72 k-points, spin-polarised): 12 s (bands at 34 k-points) and 24 s (bands at 29 k-points) on 16 vCPUs (AMD EPYC).", "Our DFT code, PBEsol+U DFPT Γ-point phonons, permittivity and Born charges with their ground state (20 atoms, 36 k-points, 144-point k-mesh for the field's response in a reduced basis, spin-polarised): 8.9 min on 16 vCPUs (AMD EPYC).", "Together these used 13 vCPU-hours."]}}